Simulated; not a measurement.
{"formula": "GdTbO2Br2", "space_group": "P4mm", "property": "refractive index and optical absorption", "method": {"name": "r²SCAN+rVV10 by independent particles, moved to HSE06's gap, without excitons, local fields, phonons or spin–orbit coupling", "program": "our DFT code", "known_error": "We have no test on magnets or with 4f electrons held in the core, and in our tests on 54 other crystals with direct gaps over 1.2 eV, it missed the refractive index measured below the gap by 3% on average."}, "notes": ["Spin–orbit coupling, which is left out, may lower the onsets.", "The remaining notes are on the crystal's structure and ground state.", "Tb is calculated as trivalent, with its 4f electrons held in the core, so their moment and levels are left out. Its PAW file is pslibrary's, regenerated with an added f projector that was set by agreement with VASP.", "Tb's filled 4f level can really lie above the anions' bands, and narrow the gap greatly.", "The gap in r²SCAN+rVV10 is usually too narrow, unless a real 4f level lies inside it.", "r²SCAN+rVV10 can choose the wrong magnetic order, or give one to a crystal that really has none."], "values": {"refractive_index_at_long_wavelengths": 2.0, "electronic_permittivity": 3.98, "refractive_index_at_589_nm": 2.03, "refractive_index_at_589_nm_by_polarisation": {"across c": 2.06, "along c": 1.97}, "birefringence_at_long_wavelengths": 0.086, "birefringence_at_589_nm": 0.091, "abbe_number": 40, "onset_of_direct_absorption_at_1_per_μm_eV": 5.7, "onset_above_band_gap_eV": 0.14, "onset_of_direct_absorption_at_10_per_μm_eV": 6.04, "direct_absorption_at_589_nm_per_μm": 0, "efficiency_of_an_ideal_solar_cell_0.5_μm_thick_by_direct_absorption_percent": 0.0}, "structure": {"cell": {"a": 3.862, "c": 8.137}, "sites": [["Gd", "1a", 0, 0, 0], ["Tb", "1b", 0.5, 0.5, 0.2831], ["O", "2c", 0.5, 0, 0.1439], ["Br", "1a", 0, 0, 0.4805], ["Br", "1b", 0.5, 0.5, 0.8033]], "relaxed_in": "r²SCAN+rVV10", "starting_structure": "a calculated one from the Open Quantum Materials Database"}, "ground_state": {"method": "r²SCAN+rVV10", "program": "our DFT code", "energy_above_hull_meV_per_atom": 1, "magnetic_order_without_the_4f_moments_of_Tb": "antiferromagnetic"}, "notes_on_the_results": {"notes": ["Every transition is moved up by 1.09 eV, which makes the least direct gap 5.57 eV, as in HSE06. That is also its band gap.", "The transition across r²SCAN+rVV10's least direct gap is weak: its Kane energy 2|p|²/m is 0.06 eV, as a mean over polarisations (0.00 across c and 0.18 along c). That is summed over the 2 transitions within about 0.03 eV of the lowest. The first transition at that point whose mean Kane energy is 1 eV or more lies 0.74 eV higher.", "The polarisations' onsets lie close together: their spread, from where one reaches 1 per μm to where all do, is 0.01 eV.", "Up to 13 eV, the mean ε₂, smoothed by 0.1 eV, has peaks of 1.4 at 6.3 eV, 6.7 at 7.8 eV and 7.6 at 9.8 eV.", "In a magnet one shift for all transitions is crude, and those within an ion's own shell, which colour many such crystals, are missing. Local fields would lower the index and the absorption most for light polarised perpendicular to its layers. In our tests on four layered semiconductors, that index less the one within the layers was 0.2 to 0.6 too high, so a large birefringence may be half the real one, and a small one many times too small or of the wrong sign. The 4f electrons of Tb are held in the core, so every transition from or to them is missing, and the real crystal can absorb light below these onsets. r²SCAN+rVV10 misplaces the f levels of Gd, so the transitions from or to them are unreliable.", "The onsets share the error of HSE06's gap. In our tests on crystals other than halides to which it gave 4 to 6 eV, HSE06 missed 14 measured band gaps by 0.4 eV on average, nearly always too narrow, and 28 edges of absorption by as much, either way."]}, "run_times": {"this_property": ["Our DFT code, HSE06 single point (12 atoms, 32 k-points, spin-polarised): 63 s on 16 vCPUs (Intel Xeon).", "Our DFT code, r²SCAN+rVV10 single point with independent-particle optics (12 atoms, 150 k-points, 75-point k-mesh for the optics, 136 bands, k·p interpolation between the k-points, spin-polarised): 67 s on 4 vCPUs (AMD EPYC).", "Our DFT code, r²SCAN+rVV10 single point with independent-particle optics (12 atoms, 150 k-points, 1 k-point for the optics, 59 empty bands, spin-polarised): 58 s on 4 vCPUs (AMD EPYC).", "Together these used 25 vCPU-minutes."]}}